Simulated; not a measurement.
{"formula": "Zr2Ni7", "space_group": "C2/m", "property": "relaxed structure and formation energy", "method": {"name": "r²SCAN", "program": "dft", "known_error": "On alloys and other crystals with few anions or none in our tests, it missed measured formation enthalpies by 0.05 eV per atom and volumes by 1.5% on average. Its competing phases and elements may have used one too. Put on one zero, their energies agreed within 0.13 meV per atom in nine of ten, but about one magnetic run in fifty ended in another state."}, "notes": ["A learned potential took the relaxation's first steps, and DFT finished it. No distortion of lower symmetry was looked for, except any that an order of spins or orbitals brings, so the crystal may be unstable against one.", "The hull is built from a list of measured and predicted phases of these elements, in the same method. Most of those were relaxed by a learned potential and then loosely by DFT, which in a few left the potential's cell as it was.", "In our tests the cohesive energies of 22 transition metals missed by 0.4 eV per atom on average, and a compound carries its elements' errors in proportion.", "The states at the Fermi level are averaged over about 0.1 eV.", "A label such as Ni1 counts that element's sites, in the structure's order.", "The formation energy is relative to ω-Zr (lower in r²SCAN than its usual form) and ferromagnetic fcc Ni.", "Our list of phases has no other structure of this formula, so none was compared.", "The relaxed crystal is itself among the listed phases, one from the Materials Project."], "values": {"formation_energy_eV_per_atom": -0.402, "energy_above_hull_meV_per_atom": 0, "cohesive_energy_eV_per_atom": 5.29, "band_gap_eV": 0.0, "states_at_fermi_level_per_eV_per_atom": 0.79, "unenhanced_sommerfeld_coefficient_mJ_per_K2_per_mol_of_atoms": 1.86, "density_g_per_cm3": 8.66, "volume_Å3_per_atom": 12.63, "magnetic_order": "none", "dimensions_of_bonding": 3, "is_polar": false, "nearest_neighbours_Å": {"Ni–Ni": 2.32, "Zr–Ni": 2.69}, "neighbours": {"Zr": "14 Ni at 2.69 to 2.87 Å and 2 Zr at 3.27 Å", "Ni1": "8 Ni (4 at 2.35 and 4 at 2.47 Å) and 4 Zr (2 at 2.81 and 2 at 2.87 Å) [icosahedron]", "Ni2": "8 Ni (2 at 2.32, 2 at 2.35 and 4 at 2.46 Å) and 4 Zr (2 at 2.85 and 2 at 2.87 Å) [icosahedron]", "Ni3": "8 Ni at 2.40 to 2.71 Å and 4 Zr (1 at 2.69, 1 at 2.73 and 2 at 2.76 Å)"}, "lowest_mixture_of_other_formulas": [{"formula": "ZrNi4", "space_group": "C2/m", "share_of_atoms": 0.556, "formation_energy_eV_per_atom": -0.36, "structure_is_by_analogy": true}, {"formula": "ZrNi3", "space_group": "P6_3/mmc", "share_of_atoms": 0.444, "formation_energy_eV_per_atom": -0.441, "structure_is_from": "the Materials Project"}], "energy_above_that_mixture_meV_per_atom": -6}, "measured": ["Measured: formation enthalpy -365.4 kJ/mol, or -0.4208 eV/atom (298 K, direct synthesis calorimetry).", "Measured: formation enthalpy -366 kJ/mol (by direct synthesis calorimetry).", "Measured: formation enthalpy -365.4 kJ/mol (298 K, direct synthesis calorimetry).", "Measured: volume 12.76 Å³/atom (diffraction)."], "structure": {"cell": {"a": 4.648, "b": 8.157, "c": 6.241, "beta": 106.03}, "sites": [["Zr", "4i", 0.3917, 0, 0.7277], ["Ni", "2a", 0, 0, 0], ["Ni", "4e", 0.25, 0.25, 0], ["Ni", "8j", 0.1269, 0.1663, 0.3434]], "relaxed_in": "r²SCAN", "before_relaxation": {"source": "a calculated one from the Materials Project", "space_group": "C2/m", "cell": {"a": 4.643, "b": 8.154, "c": 6.246, "beta": 106.15}, "sites": [["Zr", "4i", 0.3912, 0, 0.7275], ["Ni", "2a", 0, 0, 0], ["Ni", "4e", 0.25, 0.25, 0], ["Ni", "8j", 0.1277, 0.1666, 0.3433]]}}, "notes_on_the_results": {"notes": ["No lower state came from starting with parallel or opposed spins."]}, "run_times": {"relaxation_and_ground_state": ["r²SCAN single point, 11 runs: from 9 s (9 atoms, 320 k-points, light settings) to 78 s (9 atoms, 320 k-points, spin-polarised, light settings) on 4 vCPUs, summing to 5.3 min.", "r²SCAN single point, 2 runs (9 atoms, 320 k-points, spin-polarised, light settings): 7 to 15 s each on 16 vCPUs (AMD EPYC).", "r²SCAN relaxation (9 atoms, 384 k-points, 7 steps): 15 s on 16 vCPUs (AMD EPYC).", "r²SCAN single point with band energies (9 atoms, 486 k-points, bands at 509 k-points): 4 s on one H100 GPU.", "Together these used 31 vCPU-minutes and 4 s of an H100."]}}